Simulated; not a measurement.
{"formula": "Ti3W", "space_group": "Cmcm", "property": "electric field gradients and quadrupole couplings", "method": {"name": "r²SCAN", "program": "dft", "known_error": "In our tests on 74 crystals, 83 quadrupole couplings of various elements lay typically 10% from the measured ones, and within 25% four times in five, though small ones can be far off."}, "notes": ["The gradients are for atoms at rest. Vzz is the tensor's principal value of largest size. A coupling is the size of eQVzz/h, for the isotope's tabulated quadrupole moment Q (Stone, IAEA, INDC(NDS)-0833, 2021). A site's number counts its element's sites in the structure's order.", "Spin–orbit coupling is left out, which can move the gradients at and beside W. In our tests it moved some heavy elements' by next to nothing, and Bi's in Bi₂Se₃ by over half.", "We haven't compared a gradient at W with measurement, so the known error doesn't cover it."], "caution": "Some of these results are doubtful; see the notes after them.", "values": {"sites": {"Ti1": {"Vzz_1e21_V_per_m2": -0.31, "asymmetry": 0.39, "Vzz_axis": "along b", "isotope": "49Ti", "quadrupole_coupling_size_MHz": 1.82, "highest_NQR_line_MHz": 0.385}, "Ti2": {"Vzz_1e21_V_per_m2": 1.97, "asymmetry": 0.64, "Vzz_axis": "towards a neighbouring Ti", "isotope": "49Ti", "quadrupole_coupling_size_MHz": 11.7, "highest_NQR_line_MHz": 2.41}, "W": {"Vzz_1e21_V_per_m2": -3.01, "asymmetry": 0.29}}}, "structure": {"cell": {"a": 6.665, "b": 8.966, "c": 4.426}, "sites": [["Ti", "4c", 0, 0.1187, 0.25], ["Ti", "8g", 0.2273, 0.3778, 0.25], ["W", "4c", 0, 0.6369, 0.25]], "relaxed_in": "r²SCAN", "starting_structure": "a calculated one from the Open Quantum Materials Database"}, "ground_state": {"method": "r²SCAN", "program": "dft", "energy_above_hull_meV_per_atom": 101, "magnetic_order": "none"}, "notes_on_the_results": {"notes": ["At W, a coarser mesh of k-points may change the gradient by up to a quarter, or by 0.04 × 10²¹ V/m² where it is small.", "The remaining notes are on the crystal's structure and ground state.", "Another structure of this formula, one from Alexandria in space group P2_1/m, lies 32 meV per atom below the crystal."]}, "run_times": {"this_property": ["r²SCAN single point with electric field gradients, 2 runs (8 atoms): 9 s (1,440 k-points) and 13 s (3,000 k-points) on 16 vCPUs (AMD EPYC)."]}}